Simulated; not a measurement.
{"formula": "Sc6CuZn3", "space_group": "P2_1/m", "property": "electric field gradients and quadrupole couplings", "method": {"name": "r²SCAN", "program": "dft", "known_error": "In our tests on 74 crystals, 83 quadrupole couplings of various elements lay typically 10% from the measured ones, and within 25% four times in five, though small ones can be far off."}, "notes": ["The gradients are for atoms at rest. Vzz is the tensor's principal value of largest size. A coupling is the size of eQVzz/h, for the isotope's tabulated quadrupole moment Q (Stone, IAEA, INDC(NDS)-0833, 2021). A site's number counts its element's sites in the structure's order."], "caution": "Some of these results are doubtful; see the notes after them.", "values": {"sites": {"Sc1": {"Vzz_1e21_V_per_m2": -0.77, "asymmetry": 0.11, "isotope": "45Sc", "quadrupole_coupling_size_MHz": 4.12, "highest_NQR_line_MHz": 0.881}, "Sc2": {"Vzz_1e21_V_per_m2": 1.18, "asymmetry": 0.55, "isotope": "45Sc", "quadrupole_coupling_size_MHz": 6.26, "highest_NQR_line_MHz": 1.3}, "Sc3": {"Vzz_1e21_V_per_m2": -1.71, "asymmetry": 0.56, "isotope": "45Sc", "quadrupole_coupling_size_MHz": 9.08, "highest_NQR_line_MHz": 1.88}, "Sc4": {"Vzz_1e21_V_per_m2": -1.73, "asymmetry": 0.01, "isotope": "45Sc", "quadrupole_coupling_size_MHz": 9.2, "highest_NQR_line_MHz": 1.97}, "Sc5": {"Vzz_1e21_V_per_m2": 1.3, "asymmetry": 0.81, "isotope": "45Sc", "quadrupole_coupling_size_MHz": 6.91, "highest_NQR_line_MHz": 1.38}, "Sc6": {"Vzz_1e21_V_per_m2": -2.07, "asymmetry": 0.3, "isotope": "45Sc", "quadrupole_coupling_size_MHz": 11.0, "highest_NQR_line_MHz": 2.34}, "Cu": {"Vzz_1e21_V_per_m2": 2.79, "asymmetry": 0.83, "Vzz_axis": "at 28° to its shortest bond (to Sc)", "isotope": "63Cu", "quadrupole_coupling_size_MHz": 14.8, "highest_NQR_line_MHz": 8.22}, "Zn1": {"Vzz_1e21_V_per_m2": 2.94, "asymmetry": 0.81, "isotope": "67Zn", "quadrupole_coupling_size_MHz": 8.66, "highest_NQR_line_MHz": 2.36}, "Zn2": {"Vzz_1e21_V_per_m2": -3.73, "asymmetry": 0.41, "isotope": "67Zn", "quadrupole_coupling_size_MHz": 11.0, "highest_NQR_line_MHz": 3.2}, "Zn3": {"Vzz_1e21_V_per_m2": -2.13, "asymmetry": 0.64, "isotope": "67Zn", "quadrupole_coupling_size_MHz": 6.28, "highest_NQR_line_MHz": 1.77}}}, "structure": {"cell": {"a": 8.334, "b": 4.7, "c": 10.506, "beta": 109.69}, "sites": [["Sc", "2e", 0.0205, 0.25, 0.4051], ["Sc", "2e", 0.2516, 0.25, 0.006], ["Sc", "2e", 0.3764, 0.25, 0.3434], ["Sc", "2e", 0.3777, 0.25, 0.6315], ["Sc", "2e", 0.6413, 0.25, 0.1631], ["Sc", "2e", 0.8401, 0.25, 0.8262], ["Cu", "2e", 0.5592, 0.25, 0.8843], ["Zn", "2e", 0.1077, 0.25, 0.7246], ["Zn", "2e", 0.7335, 0.25, 0.5295], ["Zn", "2e", 0.9694, 0.25, 0.1251]], "relaxed_in": "r²SCAN", "starting_structure": "a calculated one from the Alexandria database"}, "ground_state": {"method": "r²SCAN", "program": "dft", "energy_above_hull_meV_per_atom": 55, "magnetic_order": "none"}, "notes_on_the_results": {"notes": ["By Löwdin's projections, Cu's d orbitals hold 9.65 electrons, and dxy + dx²−y² − (dxz + dyz)/2 − dz² is +0.01, with z along the axis of Vzz. These counts move charge from anions to cations, so they compare only between sites with like neighbours, and to about 0.03 electron. A positive imbalance makes Vzz more positive, but uneven p orbitals, which aren't counted, often outweigh it.", "At Sc1, Sc2, Sc3, Sc4, Sc5, Sc6, Zn1, Zn2 and Zn3, a coarser mesh of k-points may change the gradient by up to a quarter, or by 0.04 × 10²¹ V/m² where it is small.", "Where the asymmetry is near 1, Vzz's sign and axis say little."]}, "run_times": {"this_property": ["r²SCAN single point with electric field gradients, 2 runs (20 atoms): 40 s (240 k-points) and 70 s (480 k-points) on 16 vCPUs (Intel Xeon).", "r²SCAN single point (20 atoms, 240 k-points): 55 s on 16 vCPUs (Intel Xeon).", "Together these used 44 vCPU-minutes."]}}